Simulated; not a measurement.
{"subject": "a clean grain boundary", "material": "Ta (bcc)", "boundary": "Σ39 (752)[-111] symmetric tilt boundary", "method": "Plane-wave PAW DFT in our DFT code, at 0 K, without vibrations or spin–orbit coupling. The cell is a periodic bicrystal of 74 atoms, with two equivalent boundaries about 14 Å apart. r²SCAN relaxed its atoms (to 0.01 eV/Å, from a shaken start in place of the program's test for saddles) and its third vector, with the other two held at r²SCAN's bulk lattice. The boundary's energy is the bicrystal's excess over the perfect crystal, on the same k-points in the plane. The work of separation is the energy to part one boundary into two faces in the same repeat, so it has no plastic work and no larger reconstruction. The faces are as the cut leaves them, and may keep part of the boundary. r²SCAN relaxed the faces on a coarser mesh, and their energy is on the bicrystal's. The values in PBEsol and RPBE are single points on r²SCAN's structures, scaled evenly to each method's own bulk volume. The bicrystal's mesh has 72 k-points, a Gaussian smearing of 0.15 eV is extrapolated to none, and the smooth cutoff's middle is 450 eV in r²SCAN, 450 eV in PBEsol and 450 eV in RPBE. The search for lower electronic states was on for these energies.", "search": "Potentials only proposed the structures. 2,848 trials, many with annealing, varied the grains' slide and the boundary's number of atoms, in repeats of up to 2 coincidence cells. Most ran on the learned potential NEP89, and the learned potential PET-MAD ranked the best. The first two searches, which were independent, ended on the same energy. r²SCAN relaxed 3 candidates, and this is the lowest that ended soundly, or the simplest within 0.003 J/m² plus 0.7% of it. The cut is the weakest that the potential found among 59 flat and wavy ones, with the two weakest compared in r²SCAN.", "lab_check": "This sort missed its lab check, of clean boundaries in metals. The median of three of our higher-energy boundaries stood for a polycrystal. The energies were measured hot, and ours are at 0 K. Works of separation are unchecked.", "our_tests": "These are of samples from all our crystals. Of 62 boundaries searched again, about three times as long and from other seeds, 4 fell by 3 to 5% in energy and no other by over 1%. In 30, grains 1.7 times as thick changed the energy by 1.3% on average (at most 6.5%), and the excess volume by 0.03 Å (10% of its mean). Relaxing 13 again, with no symmetry and the program's own tolerances and test for saddles, left 12 within 0.5%, while one grain of the other transformed. On six, VASP's r²SCAN was within 3% of our DFT code's in the work of separation, and in the energy within 4%, or 0.003 J/m² for a twin of 0.02.", "geometry": {"relation": "The upper grain is the lower one turned by 180° about the boundary's normal.", "disorientation_deg": 32.2, "lower_grain's_directions": {"x": "[-111]", "y": "[1-34]"}, "r²SCAN_lattice_constants_A": [3.305, 3.305, 3.305], "in_series": ["symmetric tilt about [-111], at 32.2° (the tilt angle, which is 0° on (110))"]}, "boundary_energy_J_m2": {"r²SCAN": 1.352, "PBEsol": 1.397, "RPBE": 1.262}, "work_of_separation_J_m2": {"r²SCAN": 4.27, "PBEsol": 4.32, "RPBE": 3.63}, "agreement": "The methods agree on the sign of the boundary's energy, and span 10% of r²SCAN's value. The methods agree on the sign of the work of separation, and span 16% of r²SCAN's value.", "r²SCAN_plain_faces": {"about": "r²SCAN relaxed the perfect crystal's slab, 14 Å thick or more and in its smallest repeat, at the flat cut on this plane that the potential found weakest. Where the grains' planes differ, it's the mean of their two slabs. The work to those faces is the work of that cleaving less the boundary's energy.", "work_of_cleaving_the_perfect_crystal_J_m2": 5.62, "work_of_separation_to_those_faces_J_m2": 4.27}, "r²SCAN_form": {"about": "A bond joins atoms within 3.99 Å. An atom is disturbed if its nearest shells, of twelve or more atoms, lie, as a root mean square, over a tenth of the shortest bond from their places in either grain. A hole's radius is the distance from its middle to the nearest nucleus. Counts are for one boundary.", "excess_volume_A3_per_A2": 0.1, "repeat_in_coincidence_cells": 1, "repeat's_area_A2": 48.2, "the_boundary's_plane_is": "no mirror or glide plane", "disturbed_atoms_per_nm2": 31.1, "net_bonds_missing_per_nm2": 0.0, "bonds_cut_in_separation_per_nm2": 58.1, "shortest_distances_A": {"bicrystal": {"Ta–Ta": 2.62}, "bulk": {"Ta–Ta": 2.86}}, "roomiest_hole's_radius_A": {"bicrystal": 2.05, "bulk": 1.85}}, "r²SCAN_sites": {"about": "The 12 most disturbed of the boundary's unlike sites, and then the bulk's.", "columns": ["element", "height_over_the_boundary_A", "in_each_repeat", "bonds", "shortest_bond_A", "mean_bond_A", "voronoi_volume_A3", "bader_charge_e"], "rows": [["Ta", -0.09, 1, 13, 2.62, 3.03, 17.4, -0.27], ["Ta", -1.09, 1, 13, 2.68, 3.04, 17.8, -0.23], ["Ta", 1.23, 1, 13, 2.64, 2.99, 17.3, -0.11], ["Ta", -0.03, 1, 14, 2.79, 3.08, 17.9, -0.07], ["Ta", 1.56, 1, 15, 2.73, 3.19, 19.7, 0.12], ["Ta", 1.33, 1, 13, 2.73, 3.01, 17.5, -0.14], ["Ta", -2.48, 1, 13, 2.73, 3.0, 17.6, -0.09], ["Ta", 2.72, 1, 14, 2.69, 3.08, 18.2, -0.05], ["Ta", -1.15, 1, 13, 2.63, 2.99, 17.0, -0.11], ["Ta", 0.26, 1, 15, 2.8, 3.17, 19.4, 0.15], ["Ta", 1.47, 1, 15, 2.81, 3.15, 19.3, 0.15], ["Ta", -2.74, 1, 15, 2.77, 3.18, 19.4, 0.09], ["Ta", "bulk", null, 14, 2.86, 3.05, 18.0, 0.0]]}, "r²SCAN_other_forms": [{"repeat_in_coincidence_cells": 1, "boundary_energy_J_m2": 1.355, "excess_volume_A3_per_A2": 0.11}, {"repeat_in_coincidence_cells": 1, "boundary_energy_J_m2": 1.404, "excess_volume_A3_per_A2": 0.1}], "r²SCAN_structure": {"about": "The relaxed bicrystal, in Cartesian Å. One boundary lies at z = 13.94, and the other at about 0.", "cell": [[2.862, 0.0, 0.0], [0.0, 16.851, 0.0], [0.0, 0.0, 27.886]], "atoms": ["Ta 2.78 7.07 0.26", "Ta 0.89 16.67 1.23", "Ta 1.92 9.54 1.33", "Ta 2.69 2.41 1.47", "Ta 0.86 12.05 1.56", "Ta 1.97 5.04 2.42", "Ta 2.54 14.52 2.72", "Ta 0.90 7.58 3.10", "Ta 1.86 0.49 3.59", "Ta 2.84 10.13 3.83", "Ta 0.91 3.08 4.21", "Ta 1.74 12.66 4.48", "Ta 2.85 5.64 5.01", "Ta 0.84 15.28 5.28", "Ta 1.86 8.20 5.77", "Ta 2.80 1.14 6.07", "Ta 0.87 10.76 6.43", "Ta 1.87 3.73 6.87", "Ta 2.74 13.36 7.11", "Ta 0.89 6.29 7.69", "Ta 1.79 15.96 7.84", "Ta 2.81 8.84 8.42", "Ta 0.86 1.80 8.65", "Ta 1.80 11.42 9.00", "Ta 2.81 4.36 9.59", "Ta 0.92 14.02 9.71", "Ta 1.76 6.89 10.31", "Ta 2.72 16.60 10.33", "Ta 1.05 9.49 11.20", "Ta 1.82 2.40 11.28", "Ta 2.83 12.03 11.47", "Ta 0.89 4.86 12.46", "Ta 2.00 14.60 12.48", "Ta 0.70 0.21 12.79", "Ta 2.42 7.38 12.85", "Ta 1.52 12.27 13.86", "Ta 2.75 2.63 13.91", "Ta 0.08 9.79 14.20", "Ta 1.97 0.18 15.17", "Ta 0.95 7.31 15.27", "Ta 0.18 14.45 15.41", "Ta 2.01 4.80 15.51", "Ta 0.89 11.82 16.36", "Ta 0.32 2.33 16.66", "Ta 1.97 9.28 17.05", "Ta 1.00 16.36 17.53", "Ta 0.02 6.72 17.78", "Ta 1.96 13.77 18.15", "Ta 1.12 4.19 18.43", "Ta 0.01 11.21 18.96", "Ta 2.03 1.57 19.22", "Ta 1.00 8.66 19.71", "Ta 0.06 15.72 20.02", "Ta 2.00 6.09 20.37", "Ta 0.99 13.12 20.81", "Ta 0.12 3.49 21.05", "Ta 1.97 10.56 21.63", "Ta 1.07 0.89 21.79", "Ta 0.05 8.01 22.36", "Ta 2.00 15.05 22.59", "Ta 1.06 5.43 22.94", "Ta 0.05 12.49 23.53", "Ta 1.94 2.83 23.65", "Ta 1.11 9.96 24.25", "Ta 0.14 0.25 24.28", "Ta 1.82 7.36 25.14", "Ta 1.04 14.46 25.22", "Ta 0.04 4.82 25.41", "Ta 1.97 11.99 26.40", "Ta 0.86 2.26 26.42", "Ta 2.16 16.64 26.73", "Ta 0.44 9.47 26.80", "Ta 1.34 4.58 27.80", "Ta 0.11 14.22 27.86"]}, "notes_on_the_results": {"doubts": ["In r²SCAN the cleaved cell is spin-polarised."]}, "run_times": ["search for the boundary's low forms, on the learned potential NEP89 (in LAMMPS) and the learned potential PET-MAD, 2 runs: 724 to 775 s each on 16 vCPUs (AMD EPYC).", "r²SCAN relaxation of the bulk, in our DFT code (1 atoms): 16 s on 16 vCPUs (AMD EPYC).", "r²SCAN relaxation of one form of the boundary, with single points of it and of the perfect crystal, in our DFT code, 3 runs (74 atoms): 575 to 906 s each on 16 vCPUs (Intel Xeon 6975P-C).", "r²SCAN single points of the bicrystal and the perfect crystal, in our DFT code (74 atoms): 1,751 s on 16 vCPUs (AMD EPYC).", "search for the weakest cut, on the learned potential PET-MAD (74 atoms): 58 s on 16 vCPUs (Intel Xeon).", "r²SCAN relaxation and single point of the cleaved cell, in our DFT code, 2 runs (74 atoms): 12,701 to 19,470 s each on 16 vCPUs (Intel Xeon).", "PBEsol relaxation of the bulk, in our DFT code (1 atoms): 15 s on 16 vCPUs (AMD EPYC).", "PBEsol single points of the bicrystal and the perfect crystal, in our DFT code (74 atoms): 28 s on one H100.", "PBEsol single point of the cleaved cell, in our DFT code (74 atoms): 32 s on one H100.", "RPBE relaxation of the bulk, in our DFT code (1 atoms): 19 s on 16 vCPUs (AMD EPYC).", "RPBE single points of the bicrystal and the perfect crystal, in our DFT code (74 atoms): 50 s on one H100.", "RPBE single point of the cleaved cell, in our DFT code (74 atoms): 39 s on one H100.", "r²SCAN single points of the bicrystal and the perfect crystal, in our DFT code, 2 runs (74 atoms): 60 to 62 s each on one H100.", "search for the perfect crystal's weakest flat cut, on the learned potential PET-MAD (38 atoms): 29 s on 8 vCPUs (AMD EPYC).", "r²SCAN relaxation and single point of the cleaved cell, in our DFT code (38 atoms): 135 s on one H100."]}